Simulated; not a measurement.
{"formula": "MoSeS", "space_group": "P6_3mc", "property": "band gap under pressure", "method": {"name": "r²SCAN+rVV10, from cells of slightly less and more volume with the shape and atoms relaxed, at 0 K", "program": "dft", "known_error": "In our tests of r²SCAN on nine mostly stiff crystals without moments, the gap's dE/d ln V was on average 1.0 eV from the measured one and its dE/dP 7 meV per GPa, though a soft crystal's error per GPa can be many times that."}, "notes": ["Its molecules, chains or layers are only weakly bound to one another, so the modulus, and any slope per GPa, is rough."], "caution": "Some of these results are doubtful; see the notes after them.", "structure": {"cell": {"a": 3.238, "c": 12.733}, "sites": [["Mo", "2b", "1/3", "2/3", 0], ["Se", "2b", "1/3", "2/3", 0.367], ["S", "2b", "1/3", "2/3", 0.6195]], "relaxed_in": "r²SCAN+rVV10", "starting_structure": "a calculated one from the Open Quantum Materials Database"}, "values": {"gap_slope_with_pressure_meV_per_GPa": -85.9, "gap_slope_with_log_volume_eV": 3.53, "least_direct_gap_slope_with_log_volume_eV": -0.77, "hydrostatic_bulk_modulus_GPa": 41.1}, "ground_state": {"method": "r²SCAN+rVV10", "program": "dft", "energy_above_hull_meV_per_atom": 6, "band_gap_eV": 0.93, "magnetic_order": "none"}, "notes_on_the_results": {"notes": ["With 2% less and more volume (steps of 0.02 in ln V), and the shape and atoms relaxed, the pressure changes by +0.93 and −0.71 GPa, which is a bulk modulus of 41.1 GPa. Each 1% of volume changes a by 0.13% and c by 0.75%.", "The r²SCAN+rVV10 gap changes by −73 meV when squeezed and by +68 meV when stretched, so dE/d ln V is 3.53 eV and dE/dP is −85.9 meV per GPa.", "The least direct gap changes by +15 meV when squeezed and by −16 meV when stretched, so its dE/d ln V is −0.77 eV and its dE/dP is 18.6 meV per GPa.", "A slope of under 1 eV in the volume is within the method's error, so even its sign is unsure.", "The remaining notes are on the crystal's structure and ground state.", "At its size, the gap in r²SCAN+rVV10 is typically 20 to 40% too narrow, by our tests, and can be under half the real one."]}, "run_times": {"this_property": ["r²SCAN+rVV10 relaxation in a fixed cell, 7 runs (6 atoms, 432 k-points): from 8 s (1 step) to 24 s (4 steps) on 4 vCPUs (AMD EPYC), summing to 1.7 min.", "r²SCAN+rVV10 single point with band energies, 3 runs (6 atoms, bands at 47 k-points): from 9 s to 11 s (both of those: 300 k-points) on 4 vCPUs (AMD EPYC), summing to 30 s.", "Together these used 8.7 vCPU-minutes."]}}